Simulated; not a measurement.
{"formula": "Au2Zn8Sn", "space_group": "C2/m", "property": "Mössbauer parameters", "of": {"nucleus": "197Au"}, "method": {"name": "r²SCAN", "program": "dft", "known_error": "Those of linear gold(I) were 11 to 38% too small, and those of square-planar gold(III) up to 1.9 mm/s off, most of all where the measured one is near zero."}, "notes": ["Spin–orbit coupling is left out, which can move the gradients at and beside Au and Sn. In our tests it moved some heavy elements' by next to nothing, and Bi's in Bi₂Se₃ by over half.", "The line was fitted to shifts from −1.47 to +2.45 mm/s, so one outside that range may be further off.", "The remaining notes are on the crystal's structure and ground state.", "r²SCAN puts grey tin, the reference for Sn, about 0.1 eV per atom too far below white tin, the metal (against the real difference in Mehl et al., arXiv:2010.07168). So a metal's formation energy can be about 0.1 eV too high for each Sn atom, as our fit to measured intermetallics also finds, with a wide scatter. That changes its energy above the hull only where elemental Sn is a competing phase."], "values": {"sites": {"Au": {"isomer_shift_mm_per_s": null, "quadrupole_splitting_mm_per_s": -0.69, "Vzz_1e21_V_per_m2": -6.39, "asymmetry": 0.36, "Vzz_axis": "at 54° to its shortest bond (to Zn)"}}}, "structure": {"cell": {"a": 11.431, "b": 5.422, "c": 6.086, "beta": 96.2}, "sites": [["Au", "4i", 0.2405, 0, 0.2182], ["Zn", "4i", 0.2829, 0, 0.81], ["Zn", "4i", 0.4749, 0, 0.1959], ["Zn", "8j", 0.1134, 0.2368, 0.4978], ["Sn", "2a", 0, 0, 0]], "relaxed_in": "r²SCAN", "starting_structure": "a calculated one from the Alexandria database"}, "ground_state": {"method": "r²SCAN", "program": "dft", "energy_above_hull_meV_per_atom": 136, "magnetic_order": "none"}, "notes_on_the_results": {"notes": ["The parameters are for atoms at rest. Velocities are for the γ ray of 77.3 keV. The splitting has the sign of eQVzz, for the ground level's tabulated quadrupole moment Q of +547 mb (Stone, IAEA, INDC(NDS)-0833, 2021).", "At Au the isomer shift comes out as +4.10 mm/s.", "At Au, a coarser mesh of k-points changes the quadrupole splitting by 0.05 mm/s.", "By Löwdin's projections in the DFT code, Au's d orbitals hold 9.76 electrons, and dxy + dx²−y² − (dxz + dyz)/2 − dz² is +0.01, with z along the axis of Vzz. These counts move charge from anions to cations, so they compare only between sites with like neighbours, and to about 0.03 electron. A positive imbalance makes Vzz more positive, but uneven p orbitals, which aren't counted, often outweigh it.", "The isomer shift is against a source in Pt, from the density at the nucleus by a straight line that is fitted to the measured shifts of 12 sites. It misses those by nearly a fifth of their range, so the shift isn't given as a value."]}, "run_times": {"this_property": ["r²SCAN single point with electric field gradients (11 atoms, 1,152 k-points): 58 s on 4 vCPUs (Intel Xeon).", "r²SCAN single point with electric field gradients on a coarser k-mesh as a check (11 atoms, 480 k-points): 34 s on 4 vCPUs (Intel Xeon).", "r²SCAN single point (11 atoms, 480 k-points): 35 s on 16 vCPUs (Intel Xeon).", "Together these used 15 vCPU-minutes."]}}